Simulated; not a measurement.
{"formula": "Ga2AlAsTe3", "space_group": "Cm", "property": "relaxed structure and formation energy", "method": {"name": "r²SCAN+rVV10", "program": "dft", "known_error": "On compounds with a large volume per atom in our tests, it missed measured formation enthalpies by 0.06 eV per atom and volumes by 1.7% on average. Its competing phases and elements may have used any of our builds. Put on one zero, their energies agreed within 0.13 meV per atom in nine of ten, but about one magnetic run in fifty ended in another state."}, "notes": ["A learned potential took the relaxation's first steps, and DFT finished it. No distortion of lower symmetry was looked for, except any that an order of spins or orbitals brings, so the crystal may be unstable against one.", "The values with spin–orbit coupling rest on a further run, with no atom moved. All the others leave it out.", "The hull is built from a list of measured and predicted phases of these elements, in the same method. Most of those were relaxed by a learned potential and then loosely by DFT, which in a few left the potential's cell as it was.", "A label such as Ga1 counts that element's sites, in the structure's order.", "Our list of phases has no other structure of this formula, so none was compared."], "caution": "Some of these results are doubtful; see the notes after them.", "structure": {"cell": {"a": 13.682, "b": 4.105, "c": 7.17, "beta": 99.07}, "sites": [["Ga", "2a", 0, 0, 0], ["Ga", "2a", 0.2523, 0, 0.7583], ["Al", "2a", 0.4989, 0, 0.5317], ["As", "2a", 0.0681, 0, 0.7024], ["Te", "2a", 0.311, 0, 0.4396], ["Te", "2a", 0.5772, 0, 0.2088], ["Te", "2a", 0.8075, 0, 0.9878]], "relaxed_in": "r²SCAN+rVV10", "before_relaxation": {"source": "a calculated one, made by putting other elements into a structure from the Materials Project or the Crystallography Open Database and relaxing it with the learned potential PET-OMat", "space_group": "Cm", "cell": {"a": 13.898, "b": 4.161, "c": 7.288, "beta": 98.94}, "sites": [["Ga", "2a", 0, 0, 0], ["Ga", "2a", 0.2525, 0, 0.7595], ["Al", "2a", 0.4994, 0, 0.5315], ["As", "2a", 0.0678, 0, 0.7012], ["Te", "2a", 0.3124, 0, 0.4417], ["Te", "2a", 0.5769, 0, 0.2097], ["Te", "2a", 0.8074, 0, 0.9892]]}}, "values": {"formation_energy_eV_per_atom": -0.427, "energy_above_hull_meV_per_atom": 23, "cohesive_energy_eV_per_atom": 3.34, "band_gap_eV": 0.47, "gap_is_direct": true, "least_direct_gap_eV": 0.47, "density_g_per_cm3": 5.21, "volume_Å3_per_atom": 28.4, "magnetic_order": "none", "formation_energy_with_spin_orbit_eV_per_atom": -0.421, "band_gap_with_spin_orbit_eV": 0.4, "least_direct_gap_with_spin_orbit_eV": 0.4, "dimensions_of_bonding": 3, "is_polar": true, "nearest_neighbours_Å": {"Ga–As": 2.46, "Al–As": 2.5, "Ga–Te": 2.54}, "neighbours": {"Ga1 and Ga2": "1 As at 2.46 to 2.49 Å and 3 Te at 2.54 to 2.66 Å [GaAsTe₃ tetrahedron, angles 101 to 119°]", "Al": "2 As at 2.50 Å and 2 Te at 2.55 and 2.70 Å [AlAs₂Te₂ tetrahedron, angles 104 to 115°]", "As": "2 Ga at 2.46 and 2.49 Å and 2 Al at 2.50 Å", "Te1": "1 Ga at 2.54 Å and 1 Al at 2.55 Å (Ga–Te–Al 102°)", "Te2": "2 Ga at 2.66 Å and 1 Al at 2.70 Å", "Te3": "3 Ga (1 at 2.62 and 2 at 2.66 Å)"}, "shortest_distances_of_other_pairs_Å": {"Ga–Al": 3.93}, "lowest_mixture_of_other_formulas": [{"formula": "Al2Te3", "space_group": "P2_1/c", "share_of_atoms": 0.357, "formation_energy_eV_per_atom": -0.526, "structure_is_from": "the Materials Project"}, {"formula": "Ga2Te3", "space_group": "Cc", "share_of_atoms": 0.357, "formation_energy_eV_per_atom": -0.382, "structure_is_from": "the Materials Project"}, {"formula": "GaAs", "space_group": "F-43m", "share_of_atoms": 0.286, "formation_energy_eV_per_atom": -0.441, "structure_is_from": "the Materials Project"}], "energy_above_that_mixture_meV_per_atom": 23}, "notes_on_the_results": {"notes": ["With a gap as narrow as this crystal's, r²SCAN+rVV10 can put the wrong valley lowest, as it does in Ge.", "Through its 1 As and 3 Te, Ga1 shares corners with 5 Ga (Ga–As/Te–Ga 101 to 112°) and 4 Al. Through its 1 As and 3 Te, Ga2 shares corners with 5 Ga (Ga–As/Te–Ga 101 to 112°) and 3 Al. Through its 2 As and 2 Te, Al shares corners with 7 Ga and 2 Al (Al–As–Al 110°).", "The formation energy is relative to α-Ga, fcc Al, grey As and trigonal Te.", "No moments survive from a start with parallel spins.", "The band gap is direct, at Γ.", "Spin–orbit coupling changes the gap by at most a third, and on average narrows the direct gaps by under a third of the least one, so the bands are taken not to be inverted by it.", "In r²SCAN+rVV10, a gap as narrow as this crystal's is often half the real one, or less."]}, "run_times": {"relaxation_and_ground_state": ["The learned potential PET-MAD, first guess at the structure, which DFT may not use (7 atoms): 15 s on 4 vCPUs (Intel Xeon).", "r²SCAN+rVV10 single point, 3 runs (7 atoms): from 10 s (72 k-points) to 18 s (48 k-points, spin-polarised) on 4 vCPUs, summing to 40 s.", "r²SCAN+rVV10 relaxation (7 atoms, 96 k-points, 5 steps): 94 s on 4 vCPUs (AMD EPYC 7R43).", "r²SCAN+rVV10 single point with band energies, 2 runs (7 atoms, 128 k-points): 22 s (bands at 38 k-points) and 28 s (bands at 180 k-points) on 4 vCPUs.", "r²SCAN+rVV10+SOC single point with band energies (7 atoms, 72 k-points, bands at 10 k-points): 23 s on 4 vCPUs (AMD EPYC 9R45).", "r²SCAN+rVV10+SOC single point with band energies (7 atoms, 72 k-points, with a search for the band edges over many further k-points): 3 s on one H100 GPU.", "Together these used 15 vCPU-minutes and 3 s of an H100."]}}